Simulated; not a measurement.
{"formula": "Ba3NiNb2O9", "space_group": "P-3m1", "property": "vacancy", "of": {"defect": "Ba vacancy", "site": ["Ba", "2d", "1/3", "2/3", 0.3357], "charge": 0}, "method": {"name": "r²SCAN+U (U = 2.4 eV on Ni) supercell, relaxed in a fixed cell", "program": "dft", "known_error": ""}, "notes": ["It is in an antiferromagnetic supercell of 120 atoms that repeats every 12.2 Å.", "In the compound the chemical potential of Ba is at most its element's, and wherever it is lower, the vacancy costs less by as much.", "Only the neutral defect was calculated, though in a crystal with a gap a charged one may cost less.", "An element's sites are numbered in the order in which the structure lists them.", "The remaining notes are on the crystal's structure and ground state.", "In our tests on oxides of divalent Mn or Ni, the gap in r²SCAN with a U was mostly too narrow, by up to 1.8 eV.", "r²SCAN+U can choose the wrong magnetic order, or give one to a crystal that really has none."], "values": {"formation_energy_with_its_atom_put_in_its_element_eV": 9.67, "element_as": "bcc Ba (space group Im-3m)", "change_of_net_moment_muB": null}, "structure": {"cell": {"a": 5.767, "c": 7.084}, "sites": [["Ba", "1a", 0, 0, 0], ["Ba", "2d", "1/3", "2/3", 0.3357], ["Ni", "1b", 0, 0, 0.5], ["Nb", "2d", "1/3", "2/3", 0.8214], ["O", "3e", 0.5, 0, 0], ["O", "6i", 0.1713, 0.8287, 0.6741]], "relaxed_in": "r²SCAN+U (U = 2.4 eV on Ni)", "starting_structure": "a calculated one from the Open Quantum Materials Database"}, "ground_state": {"method": "r²SCAN+U", "program": "dft", "energy_above_hull_meV_per_atom": 0, "magnetic_order": "antiferromagnetic"}, "notes_on_the_results": {"notes": ["Of the sites that DFT relaxed, the cheapest is Ba2.", "Relaxing moves the nearest atoms: 12 O by 0.07 Å outwards on average; 1 Nb by 0.11 Å inwards.", "It has a net moment of 1.46 μB. This cell's electrons don't divide between the spins in whole numbers, as a lone defect's would, so its moment is unsure. The crystal's gap in r²SCAN+U is 3.35 eV, and the vacancy leaves 1.0 empty states in it, about 0.5 eV above the valence band, and 1.0 empty states in it, about 2.7 eV above the valence band, and 1.0 holes in the valence band or near it. Further empty levels lie down to about 0.2 eV under the conduction band. Electrons or holes crowd the band of so small a cell, and an estimate of that, 0.08 eV, has been taken off the energy.", "If Ba's charge in the crystal is +2, as was assumed, its vacancy leaves two holes. A U can hold them on single atoms, so relaxations were started with them on chosen atoms, and with none chosen. In the lowest, they go partly to 1 Ni at 6.8 Å from the empty site. The moment within that atom's sphere is 1.2 μB, against 1.7 in the crystal. Of the four starts, one ended in that state. The start on 2 Ni at 3.5 Å ended with them on no single atom with a U, 0.09 eV higher. The start on 1 Ni at 3.5 Å and 1 Ni at 6.8 Å ended with them on no single atom with a U, 0.02 eV higher. The start with none chosen ended with them on no single atom with a U, 0.04 eV higher. No start put a lone hole on a single anion. Other placements may be lower.", "One O lies 7.7 Å away, about as far as the supercell reaches, yet its bond to one Nb, which is 6.8 Å from the defect, goes from 1.93 to 2.06 Å. So the distortion may be that of the defect and its copies together, and a lone one's may differ. A learned potential (PET-OMat) gave DFT its first guesses, and found no other low minimum by pushing the atoms around this vacancy. Two further starting structures for DFT, on one of the sites, had a new bond between two of the vacancy's anions. Those gave no clearly lower form. Also relaxed: Ba1, 0.19 eV higher (its largest move is O's 0.15 Å); Ba2 from a starting structure with bonded anions, 0.24 eV higher (its largest move is O's 1.54 Å and its shortest new contact is O–O at 1.48 Å); Ba2 from a starting structure with bonded anions, 0.29 eV higher (its largest move is O's 1.52 Å and its shortest new contact is O–O at 1.48 Å)."]}, "run_times": {"this_property": ["The learned potential PET-OMat, relaxations of a supercell with a vacancy (119 atoms, 2 defect positions): 2.4 min on 16 vCPUs (AMD EPYC).", "r²SCAN+U relaxation in a fixed cell, 14 runs (4 k-points, spin-polarised): from 75 s (119 atoms, 5 steps) to 4.0 min (119 atoms, 6 steps) on 16 vCPUs (AMD EPYC), summing to 41 min.", "r²SCAN+U single point (30 atoms, 16 k-points, spin-polarised): 26 s on 4 vCPUs (AMD EPYC).", "r²SCAN+U single point, 2 runs (spin-polarised): 18 s (30 atoms, 48 k-points) and 3.9 min (119 atoms, 12 k-points) on 16 vCPUs (AMD EPYC).", "Together these used 13 vCPU-hours.", "Its runs, timed or not, include those on the perfect crystal, but not any shared ones behind its element's energy."]}}